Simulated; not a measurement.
{"material": "amorphous Zn₄₃Sn₄₀Hf₁₇ oxide", "nominal_atomic_percent": {"Hf": 6.61, "O": 61.09, "Sn": 15.56, "Zn": 16.73}, "how_its_cells_were_made": "The learned potential PET-MAD-S 1.6 cooled 6 melts of about 102 atoms (starting temperature 3100 to 3700 K) at 70 to 200 K/ps, with its pressure corrected to DFT's, to 45% of their starting temperature, and then to 300 K in a few ps. VASP, in r²SCAN+rVV10 without spin, then relaxed each glass's atoms and volume at 0 K. Springs kept the hot anions from pairing. So fast a quench leaves more disorder than a real glass has, and the composition may really crystallise or unmix.", "cell": "Number 4 of 6. One cell's values scatter about the glass's.", "atoms_in_the_cell": {"Hf": 7, "O": 63, "Sn": 16, "Zn": 17}, "structure": {"method": "A learned potential's quench, last relaxed in r²SCAN+rVV10 by our DFT code.", "cubic_cell_side_angstrom": 10.851, "positions_angstrom": {"Hf": [[7.39, 4.05, 0.3], [7.24, 8.34, 5.78], [4.09, 5.05, 2.25], [3.61, 7.9, 4.13], [2.97, 10.23, 1.06], [0.81, 7.98, 2.49], [5.3, 6.67, 10.57]], "O": [[2.89, 4.07, 3.99], [2.97, 6.91, 5.86], [8.75, 9.6, 5.08], [9.59, 8.38, 1.93], [8.41, 4.3, 4.46], [9.3, 4.75, 0.02], [4.75, 4.61, 6.32], [9.14, 5.08, 7.09], [7.73, 0.05, 1.59], [3.63, 3.13, 8.64], [5.79, 5.14, 3.74], [6.84, 5.57, 9.62], [5.37, 7.87, 5.21], [10.65, 7.13, 6.13], [6.52, 10.23, 6.3], [0.2, 4.18, 4.89], [4.15, 1.72, 5.79], [6.8, 8.82, 3.07], [4.7, 7.21, 8.67], [8.58, 0.56, 8.1], [4.77, 7.04, 2.61], [7.74, 2.86, 2.09], [2.51, 1.01, 2.62], [7.99, 5.64, 1.88], [2.75, 8.78, 2.49], [3.54, 10.08, 7.77], [7.89, 3.03, 9.35], [10.09, 9.86, 9.92], [4.5, 8.81, 10.85], [10.28, 1.52, 10.51], [4.57, 2.85, 2.39], [1.75, 1.23, 8.38], [2.26, 6.44, 3.17], [6.91, 3.09, 6.63], [2.28, 4.22, 1.52], [9.22, 7.29, 9.74], [0.68, 9.15, 4.21], [3.21, 1.07, 10.84], [1.69, 4.69, 7.09], [6.26, 2.16, 0.17], [10.57, 2.54, 7.73], [6.91, 10.11, 9.98], [1.45, 1.19, 5.15], [1.77, 7.27, 8.88], [0.55, 6.98, 0.64], [1.06, 4.13, 10.02], [10.57, 6.2, 3.19], [5.65, 4.95, 0.91], [8.08, 6.9, 4.55], [9.9, 0.7, 2.95], [10.65, 3.31, 2.32], [0.3, 10.18, 7.21], [3.51, 9.87, 4.82], [6.85, 7.62, 0.68], [9.21, 1.88, 5.33], [6.36, 1.09, 4.04], [6.76, 6.26, 6.73], [2.03, 9.5, 10.27], [5.5, 1.22, 8.3], [4.95, 10.73, 1.79], [8.07, 8.21, 7.6], [0.83, 10.05, 1.64], [3.54, 6.14, 0.41]], "Sn": [[5.11, 0.06, 5.18], [10.61, 0.62, 8.7], [8.16, 6.3, 8.31], [6.14, 1.55, 2.1], [9.35, 6.65, 0.83], [3.32, 8.62, 9.06], [6.77, 6.81, 2.9], [6.67, 4.69, 5.43], [0.92, 0.17, 3.49], [1.1, 4.66, 3.12], [9.73, 5.73, 5.08], [7.12, 1.18, 9.45], [6.34, 9.5, 1.03], [5.0, 2.84, 7.27], [1.63, 3.25, 8.4], [9.14, 2.61, 3.47]], "Zn": [[0.42, 8.34, 9.91], [2.98, 2.48, 1.14], [8.6, 9.77, 3.1], [10.56, 3.29, 0.28], [8.43, 9.23, 9.18], [2.92, 4.91, 5.66], [1.35, 6.62, 7.12], [4.75, 6.69, 6.82], [3.32, 2.18, 4.01], [9.96, 0.01, 0.88], [10.45, 9.02, 5.87], [8.73, 3.21, 7.61], [3.65, 0.89, 9.02], [0.17, 2.45, 5.83], [2.09, 10.81, 6.65], [8.23, 0.43, 6.1], [1.84, 5.77, 10.54]]}}, "density": {"method": "The volume that VASP's r²SCAN+rVV10 gave after the learned potential's quench.", "known_error": "It was 4% from the measured density (root mean square) in 45 oxide glasses and dense films.", "g_per_cm3": 6.85}, "thermal_conductivity": {"method": "Calculated by the harmonic theory of Allen and Feldman, in r²SCAN+rVV10 without spin, by our plane-wave PAW DFT code. That relaxed the cell's atoms again at its volume, to 0.003 eV/Å, and found its force constants by perturbation theory, at 500 eV and Γ. They were interpolated to 4×4×4 wavevectors, with the long-ranged forces of the Born charges. A mode's diffusivity sums its couplings to the others by the heat flux, and we gave that sum's delta function a Gaussian's standard deviation of 0.98 meV, which is four spacings of the lower half of the modes. The modes have Bose–Einstein statistics, and the structure is frozen at every temperature. Anharmonicity, the long free paths of sound waves, any electrons' heat and a film's interfaces are left out.", "known_error": "It usually reads low, and it failed its check on films. For about 55 bulk oxide glasses at room temperature, it gave a median 0.8 of the measured value, and 0.65 to 1.1 for eight in ten. About a quarter of those were measured as diffusivities, which we multiplied by our own heat capacities. For 19 oxide and nitride films the median was 0.8 too, but that range was 0.5 to 1.6, and it predicted the changes between one laboratory's films no better than assuming none. In–Zn and In–Ga–Zn oxides read 0.45 to 0.75, and no oxide of Hf or Zr could be checked. Other temperatures are nearly unchecked, and the cold values can be much lower still, as Si₃N₄'s was at 100 K.", "at_300_k_w_per_m_k": 0.778, "along_x_y_and_z_at_300_k_w_per_m_k": [0.769, 0.797, 0.767], "by_temperature_w_per_m_k": {"100 K": 0.435, "150 K": 0.571, "200 K": 0.665, "250 K": 0.731, "300 K": 0.778, "400 K": 0.835, "500 K": 0.866, "600 K": 0.884}}, "dielectric_response": {"method": "Perturbation theory in r²SCAN+rVV10 by our DFT code, on a shifted 2×2×2 mesh, with the ions' part from the harmonic modes at Γ. One soft mode can dominate that part in a cell.", "known_error": "These weren't themselves checked against measurements. In 356 oxide cells both constants were a median 2% above those of a method in VASP, whose static constant erred by about 25% against measured oxides. That one was 1.6 to 1.8 times too high for five of nine films with much La or Zr, and only 0.4 to 0.6 of the four highest measured constants, those of Nb₂O₅, SrTa₂O₆, LaLuO₃ and a bismuth borate.", "electronic_dielectric_constant": 4.22, "static_dielectric_constant": 16.1, "mean_born_charges_e": {"Hf": 4.85, "O": -2.14, "Sn": 3.92, "Zn": 2.23}}, "notes_on_the_results": {"remarks": ["1 of the 6 melts showed Bragg peaks at first, and ended amorphous only when cooled again, faster."]}, "run_times": ["r²SCAN+rVV10 relaxation, perturbation theory with a field and Allen–Feldman sums in our DFT code (103 atoms): 664 s on 16 vCPUs (AMD EPYC)."]}